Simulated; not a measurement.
{"formula": "V2O3(SeO4)2", "space_group": "C2/c", "property": "large polarons", "method": {"name": "r²SCAN, by Fröhlich's model and Feynman's solution of it, from the band masses, the Born charges and the vibrations at Γ", "program": "dft", "known_error": "In our tests on six simple semiconductors and halides, the electrons' coupling lay within 20% of the value that follows from measurements in five (listed by Devreese, arXiv:cond-mat/0004497) and was half of it in CuCl (whose measured phonon we took from memory), and holes, edges of d or f bands and compounds of Pb, Bi or Po weren't tested."}, "notes": ["Spin–orbit coupling is left out. Where an edge is made of the levels of Se, other than s levels, it can change that carrier's mass severalfold, and the other values change with the mass.", "Masses are in electron masses, at the polar phonons' energy from each band edge, and α is the Fröhlich coupling. The model leaves out short-range forces, which can trap a carrier whatever its α.", "Here k is in the reciprocal vectors of the cell that is given.", "The remaining notes are on the crystal's structure and ground state.", "In our tests on thirteen oxides of pentavalent V, the gap in r²SCAN was from 13% narrower than the measured one to 30% wider, and more often wider."], "values": {"electron_frohlich_coupling": 3.88, "electron_polaron_binding_meV": 292, "electron_polaron_mass_m_e": null, "hole_frohlich_coupling": 5.94, "hole_polaron_binding_meV": null, "hole_polaron_mass_m_e": null, "mean_longitudinal_polar_phonon_meV": 72}, "structure": {"cell": {"a": 15.398, "b": 5.567, "c": 9.815, "beta": 111.54}, "sites": [["V", "8f", 0.1214, 0.0863, 0.2933], ["Se", "8f", 0.1467, 0.3647, 0.5995], ["O", "4e", 0, 0.1123, 0.25], ["O", "8f", 0.0909, 0.4059, 0.1254], ["O", "8f", 0.0956, 0.1095, 0.6181], ["O", "8f", 0.1474, 0.3634, 0.4306], ["O", "8f", 0.1514, 0.1157, 0.9113], ["O", "8f", 0.2445, 0.151, 0.2805]], "relaxed_in": "r²SCAN", "starting_structure": "a calculated one from the Materials Project"}, "ground_state": {"method": "r²SCAN", "program": "dft", "energy_above_hull_meV_per_atom": 28, "magnetic_order": "none"}, "notes_on_the_results": {"notes": ["ε∞ is 4.10 and ε₀ is 12.8, and 1/ε∞ − 1/ε₀, as a mean over directions, is 0.164. The longitudinal polar modes that screen most lie between 36 and 119 meV. One mean stands for them only roughly.", "Electrons, at the zone-boundary point k = (1, 0, 0): the conductivity mass is 2.7, and α uses ⟨√m⟩² = 2.7. Summed over the polar modes, α is 3.88, and with a mean phonon of 71 meV the length √(ħ/2mω) is 4.4 Å. The polaron is bound by 292 meV, and its mass is 8.2. With the band's anisotropy, the coupling adds to the polaron's mass, to first order, as α = 4.82 would in a round band. By direction and band, the masses run from about 1.0 to 6.9 or more, so one mass stands for them only roughly. So heavy a carrier, with so short a length, may really be a small polaron, which this model doesn't describe. The band is no ellipsoid, and by a rough estimate its warping could change the polaron's mass by over a fifth. So the polaron's mass counts as no value.", "Holes, at a point near k = (0.78, 0, −0.56): the conductivity mass is 4.9, and α uses ⟨√m⟩² = 6.2. Summed over the polar modes, α is 5.94, and with a mean phonon of 71 meV the length √(ħ/2mω) is 2.9 Å. The polaron is bound by 474 meV, and its mass is 49. With the band's anisotropy, the coupling adds to the polaron's mass, to first order, as α = 7.33 would in a round band. By direction and band, the masses run from about 2.0 to 24 or more, so one mass stands for them only roughly. The polaron's binding and mass count as no value, since so strongly coupled a carrier may well trap itself and hop, which a large polaron's model doesn't describe. At the zone-boundary point k = (1, 0, 0) the valence bands are within 0.02 eV of this edge, which a parabola with that conductivity mass wouldn't be, so the holes' values are rough.", "Each band within 0.12 eV of an edge is calculated out to 0.4 Å⁻¹ from it, and interpolated smoothly between the calculated directions. The conductivity mass is from the carriers' mean squared speed in those bands, by Boltzmann's weights. Their kT is set to two fifths of the phonons' energy, so that a parabolic band's current would be carried at that energy.", "For the coupling and the range of masses, a band is taken as a parabola in each direction, which understates α and the polaron's mass where it flattens further out. Where it doesn't reach the phonons' energy, the parabola is fitted where it comes nearest to that, and is rough. In the coupling, a split-off band counts by its Boltzmann factor at 300 K, or is left out if it's over 0.04 eV away and flat in some direction. A polaron's mass is the conductivity mass times the factor that Feynman's whole solution gives for the ellipsoid that best fits its band."]}, "run_times": {"this_property": ["r²SCAN DFPT Γ-point phonons, permittivity and Born charges with their ground state (30 atoms, 36 k-points, further k-points of its own for the field's response): 6 s on one H100 GPU.", "r²SCAN single point with band energies, 2 runs (30 atoms, 30 k-points): 47 s (bands at 197 k-points) and 62 s (bands at 105 k-points) on 16 vCPUs (Intel Xeon).", "r²SCAN single point with band energies (30 atoms, 30 k-points, bands at 1 k-point): 25 s on 4 vCPUs (Intel Xeon).", "r²SCAN single point with band energies (30 atoms, 30 k-points, bands at 169 k-points): 4.9 min on 4 vCPUs (Intel Xeon).", "Together these used 50 vCPU-minutes and 6 s of an H100."]}}